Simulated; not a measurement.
{"formula": "Ni3Cu", "space_group": "Pm-3m", "property": "electric field gradients and quadrupole couplings", "method": {"name": "r²SCAN", "program": "our DFT code", "known_error": "In our tests on 74 crystals, none a known magnet or with a U, 83 quadrupole couplings lay typically 10% from the measured ones, but small ones can be far off, and in four salts with nearly degenerate d orbitals Fe's Mössbauer splittings were mostly 1.6 to 3 times too large."}, "notes": ["The gradients are for atoms at rest. Vzz is the tensor's principal value of largest size. A coupling is the size of eQVzz/h, for the isotope's tabulated quadrupole moment Q (Stone, IAEA, INDC(NDS)-0833, 2021).", "The gradient at Ni is less sure than the known error says. In our repeats of gradients over 0.3 × 10²¹ V/m² that passed our other checks, our DFT code's and VASP's sizes differed by over a quarter at 17 of 48 sites of Ni and 12 of 44 of Ir, against 4% of all others.", "The gradients are those of the magnetic state, whose order, uneven filling of the orbitals or slight distortion can give a site a gradient or an asymmetry that the structure's symmetry forbids. Where it makes a site's atoms differ, the largest is given. An NQR line leaves out the hyperfine field of that order, which would split it.", "The remaining notes are on the crystal's structure and ground state.", "r²SCAN can give a metal moments that are too large, or that the real one lacks, and can choose the wrong order."], "caution": "The crystal's structure or ground state is in some doubt; see the notes after the results.", "structure": {"cell": {"a": 3.497}, "sites": [["Ni", "3c", 0, 0.5, 0.5], ["Cu", "1a", 0, 0, 0]], "relaxed_in": "r²SCAN", "starting_structure": "an ordered model of a disordered alloy, made by putting other elements into a structure from the Materials Project or the Crystallography Open Database and relaxing it with the learned potential PET-OMat"}, "values": {"sites": {"Ni": {"Vzz_1e21_V_per_m2": 1.58, "asymmetry": 0.0, "Vzz_axis": "along ⟨100⟩", "isotope": "61Ni", "quadrupole_coupling_size_MHz": 6.2, "highest_NQR_line_MHz": 3.1}, "Cu": {"Vzz_1e21_V_per_m2": 0.0}}}, "ground_state": {"method": "r²SCAN", "program": "our DFT code", "energy_above_hull_meV_per_atom": 54, "magnetic_order": "ferromagnetic"}, "notes_on_the_results": {"notes": ["Among the atoms of Ni, Vzz lies along 3 different directions.", "By Löwdin's projections, Ni's d orbitals hold 8.86 electrons, and dxy + dx²−y² − (dxz + dyz)/2 − dz² is +0.06, with z along the axis of Vzz. These counts move charge from anions to cations, so they compare only between sites with like neighbours, and to about 0.03 electron. A positive imbalance makes Vzz more positive, but uneven p orbitals, which aren't counted, often outweigh it.", "The remaining notes are on the crystal's structure and ground state.", "Another structure of this formula, one from Alexandria in space group R-3m, lies 28 meV per atom below the crystal."]}, "run_times": {"this_property": ["Our DFT code, r²SCAN single point with electric field gradients (4 atoms, 24,334 k-points, spin-polarised): 42 s on 16 vCPUs (Intel Xeon).", "Our DFT code, r²SCAN single point with electric field gradients (4 atoms, 9,826 k-points, spin-polarised): 61 s on 4 vCPUs (AMD EPYC).", "Our DFT code, r²SCAN single point (4 atoms, 5,324 k-points, spin-polarised): 24 s on 4 vCPUs (AMD EPYC).", "Together these used 17 vCPU-minutes."]}}